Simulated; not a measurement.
{"material": "La2AuP2O", "space_group": "C2/m (12)", "method": "Plane-wave PAW DFT in our DFT code, on a perfect, fully ordered crystal, which may really be disordered, or stable only at another pressure or temperature. The main method, r²SCAN, relaxed it at 0 K within its space group, and searched its primitive cell for a lower electronic or magnetic state. Its Fermi surface is in r²SCAN, PBEsol, LAK (the meta-GGA of Lebeda, Aschebrock and Kümmel), HSE06 and r²SCAN with spin–orbit coupling, all from that structure and any moments, with no further search. Spin–orbit coupling is left out unless it's named. The interpolated bands were cut into sheets at a row of energies, for a thermal mean at 295 K, and Chambers's formula was summed over the electrons' semiclassical orbits on them, without magnetic breakdown. Except in any section on phonons, the scattering isn't calculated. Every state is assumed to have either the same mean free path λ or the same relaxation time, whose size then cancels from the weak-field Hall coefficient.", "definitions": "The Hall tensor R is that of E = (R B) × J, and is negative for electrons. Its mean is a third of its trace. The Hall density is 1/|eR|, from that mean, and counts the carriers only for a single round pocket. ρλ is the resistivity times an equal path, and its mean is that of the mean conductivity. The Hall mobility is the size of the mean R over the mean resistivity, so in an anisotropic metal it mixes directions. It's left out where the anisotropy is extreme, or puts it above the mobility for every choice of axes. The ballistic conductance is per area of the named plane. x lies along a, y in the plane of a and b, and z at right angles to both.", "tests": "Our tests, as shares of a Hall tensor's largest component (or of 0.5e-10 m³/C, if that is more), for assumed scattering: in the main method, finer meshes and sheets moved about 4,000 metals' tensors at 0 K by a median 0.3%, about one in 100 by over 10%, and the worst by 56%. Our own sum over the triangles stands in for the orbits where the usual sheets failed, where ρλ differs over tenfold between directions, or where the tensors at 0 and 295 K lie very far apart. In PBEsol, VASP with BoltzTraP2 repeated 131 cells of up to 8 atoms within a median 2.5% for equal paths and 5% for equal times, though a tenth were over about 20% off, and the worst 73%. The finer settings moved the mean transverse magnetoresistance at 100 T nm by a median 0.3% of itself and up to 20%, where it's over 0.001%. HSE06's k-mesh is twice as coarse as the others', and neither it nor the phonons' meshes were tested.", "lab_check": "Our Hall coefficients missed their lab check, which was fixed beforehand for equal paths. In 15 nonmagnetic compounds at room temperature, two of them silicides and none an aluminide, the main method's differed from the measured ones by a median 59%, with one sign wrong, and 5 of 14 elements' signs were wrong too. For equal times the compounds' differed by 57%, with no sign wrong. With the phonons' own scattering they differed by 39%, with no sign wrong, in the 14 that gave a value. Most of the measurements are of films or were read off figures, and three doubtful ones were left out. Other studies of three of our worst misses, which we looked for only afterwards, differ from those used by up to tenfold and lie nearer to ours, so these figures may overstate our errors up to twofold.", "doubts": ["Some of these results are doubtful; see the notes after them."], "with_the_phonons'_scattering": "Its phonons weren't calculated, so its stability is unchecked too.", "Hall_coefficient_at_295_K_for_assumed_scattering_1e-10_m3_C": {"r²SCAN": {"equal_mean_free_paths": {"xx": 226.0, "xz": 733.0, "yy": -1070.0, "zx": 145.0, "zz": -66.4, "mean": -302.0}, "equal_relaxation_times": {"xx": 304.0, "xz": 870.0, "yy": -835.0, "zx": 119.0, "zz": 55.8, "mean": -158.0}}, "PBEsol": {"equal_mean_free_paths": {"xx": -89.6, "xz": 50.3, "yy": -231.0, "zx": 9.2, "zz": 2.17, "mean": -106.0}, "equal_relaxation_times": {"xx": -21.5, "xz": 85.8, "yy": -152.0, "zx": 11.8, "zz": 30.3, "mean": -47.7}}}, "no_result": {"LAK": "It has a gap, or at least no Fermi surface that could be resolved at 0 K.", "HSE06": "It has a gap, or at least no Fermi surface that could be resolved at 0 K.", "r²SCAN with spin–orbit coupling": "It has a gap, or at least no Fermi surface that could be resolved at 0 K."}, "its_mean_for_equal_paths": {"sign": "All 2 methods with a value have it negative, though they share that assumption.", "range_across_methods_1e-10_m3_C": 196.0, "as_percent_of_their_mean_size": 96.0}, "from_that_mean": {"r²SCAN": {"sign": "as of electrons", "Hall_density_1e22_per_cm3": 0.0206, "Hall_density_per_atom": 0.00437, "Hall_mobility_for_each_nm_of_path_cm2_V_s": 4.97}, "PBEsol": {"sign": "as of electrons", "Hall_density_1e22_per_cm3": 0.0589, "Hall_density_per_atom": 0.0125, "Hall_mobility_for_each_nm_of_path_cm2_V_s": 6.74}}, "by_band_in_r²SCAN_for_equal_paths": {"about": "The bands near the Fermi level, upwards in energy, but for those with next to no part. Two that a screw axis sticks together on a face of the zone count as one.", "bands": [{"percent_of_the_conductivity": 45.7, "part_of_the_mean_Hall_coefficient_1e-10_m3_C": 523.0}, {"percent_of_the_conductivity": 54.3, "part_of_the_mean_Hall_coefficient_1e-10_m3_C": -825.0}]}, "magnetoresistance": {"about": "The rise of the resistivity in a field, in % and to no finer than 0.001, for equal paths. It depends only on the field times the path. A mean is over fields and currents along x, y and z. These values have no lab check.", "transverse_mean": {"r²SCAN": {"100 T nm": 5.0, "1000 T nm": 250.0}, "PBEsol": {"100 T nm": 4.2, "1000 T nm": 150.0}}, "longitudinal_mean": {"r²SCAN": {"100 T nm": 0.51, "1000 T nm": 3.4}, "PBEsol": {"100 T nm": 1.3, "1000 T nm": 12.0}}, "in_r²SCAN_at_100_T_nm": {"field along x": {"current along x": 0.15, "current along y": 2.5, "current along z": 3.2}, "field along y": {"current along x": 3.4, "current along y": 0.31, "current along z": 3.8}, "field along z": {"current along x": 9.2, "current along y": 7.9, "current along z": 1.1}}}, "Fermi_surface": {"r²SCAN": {"rho_lambda_1e-16_ohm_m2": {"xx": 407.0, "xz": -10.5, "yy": 502.0, "zx": -10.5, "zz": 2090.0, "mean": 609.0}, "mean_speed_1e5_m_s": 2.71, "ballistic_conductance_1e15_S_m2": {"(001)": 0.00592, "(100)": 0.0123, "(010)": 0.0134, "(110)": 0.0136, "(101)": 0.00746, "(011)": 0.0121, "(111)": 0.0117}}, "PBEsol": {"rho_lambda_1e-16_ohm_m2": {"xx": 108.0, "xz": -12.2, "yy": 132.0, "zx": -12.2, "zz": 466.0, "mean": 157.0}, "mean_speed_1e5_m_s": 3.3, "ballistic_conductance_1e15_S_m2": {"(001)": 0.0242, "(100)": 0.0493, "(010)": 0.0506, "(110)": 0.0521, "(101)": 0.0305, "(011)": 0.0461, "(111)": 0.0454}}}, "at_0_K": {"Hall_coefficient_1e-10_m3_C": {"r²SCAN": {"equal_mean_free_paths": {"xx": 680.0, "xz": 1380.0, "yy": -1960.0, "zx": 232.0, "zz": -224.0, "mean": -501.0}, "equal_relaxation_times": {"xx": 689.0, "xz": 1760.0, "yy": -1820.0, "zx": 207.0, "zz": -121.0, "mean": -416.0}}, "PBEsol": {"equal_mean_free_paths": {"xx": -83.8, "xz": 57.7, "yy": -241.0, "zx": 12.6, "zz": -10.5, "mean": -112.0}, "equal_relaxation_times": {"xx": -7.97, "xz": 103.0, "yy": -176.0, "zx": 14.1, "zz": 21.9, "mean": -54.2}}, "LAK": "It has a gap, or at least no Fermi surface that could be resolved at 0 K.", "HSE06": "It has a gap, or at least no Fermi surface that could be resolved at 0 K.", "r²SCAN with spin–orbit coupling": "It has a gap, or at least no Fermi surface that could be resolved at 0 K."}, "largest_change_of_a_component_with_finer_meshes_and_sheets_in_r²SCAN": {"equal_mean_free_paths": {"1e-10_m3_C": 5.4, "percent_of_the_largest_component": 0.3}, "equal_relaxation_times": {"1e-10_m3_C": 3.7, "percent_of_the_largest_component": 0.2}}}, "copper_calculated_likewise": {"Hall_coefficient_at_295_K_1e-10_m3_C": {"with_the_phonons'_scattering": {"r²SCAN": -0.399, "PBEsol": -0.389, "RPBE": -0.477}, "equal_mean_free_paths": {"r²SCAN": -0.357, "PBEsol": -0.358, "LAK": -0.35, "HSE06": -0.375}, "equal_relaxation_times": {"r²SCAN": -0.452, "PBEsol": -0.453, "LAK": -0.444, "HSE06": -0.472}}, "transverse_magnetoresistance_at_100_T_nm_percent": {"r²SCAN": 0.027, "PBEsol": 0.027, "LAK": 0.027, "HSE06": 0.028}}, "structure_in_r²SCAN": {"conventional_cell": {"lengths_A": [15.4582, 4.2801, 10.0995], "angles_deg": [90.0, 130.46, 90.0]}, "primitive_vectors_A": [[7.7291, -2.1401, 0.0], [7.7291, 2.1401, 0.0], [-6.5539, 0.0, 7.6843]], "fractional_sites": [["La", 0.1323, 0.1323, 0.4523], ["La", 0.8677, 0.8677, 0.5477], ["La", 0.1739, 0.1739, 0.1146], ["La", 0.8261, 0.8261, 0.8854], ["Au", 0.4131, 0.4131, 0.2025], ["Au", 0.5869, 0.5869, 0.7975], ["P", 0.1456, 0.1456, 0.7674], ["P", 0.8544, 0.8544, 0.2326], ["P", 0.4538, 0.4538, 0.8586], ["P", 0.5462, 0.5462, 0.1414], ["O", 0.2766, 0.2766, 0.4242], ["O", 0.7234, 0.7234, 0.5758]]}, "notes_on_the_results": {"doubts": ["In r²SCAN and PBEsol its Fermi surface is small, so a slight shift of its bands or slight doping could change these values greatly.", "It has a gap, or nearly one, in LAK, HSE06 and r²SCAN with spin–orbit coupling, so it may be no metal. A hybrid's coarse mesh can open a false gap.", "For a field along at least one axis, the Hall coefficient's sign depends on the scattering.", "In r²SCAN its bands' parts of the mean Hall coefficient for equal paths nearly cancel, so unequal scattering could change even its sign.", "In r²SCAN its ρλ differs 5.1-fold between directions, so a polycrystal's Hall coefficient can lie far from this mean."]}, "run_times": ["r²SCAN relaxation of the crystal, with a search for lower electronic states, in our DFT code (12 atoms): 1,525 s on 32 vCPUs (AMD EPYC 9755).", "r²SCAN Fermi sheets at 295 K, with their orbits in a magnetic field, in our DFT code (12 atoms): 333 s on 16 vCPUs (Intel Xeon).", "r²SCAN Fermi sheets at 0 K, with their orbits in a magnetic field, in our DFT code, 2 runs (12 atoms): 317 to 412 s each on 16 vCPUs (AMD EPYC, Intel Xeon).", "PBEsol Fermi sheets at 295 K, with their orbits in a magnetic field, in our DFT code (12 atoms): 257 s on 16 vCPUs (AMD EPYC 9755).", "PBEsol Fermi sheets at 0 K, with their orbits in a magnetic field, in our DFT code (12 atoms): 220 s on 16 vCPUs (Intel Xeon Platinum 8488C).", "LAK Fermi sheets at 295 K, with their orbits in a magnetic field, in our DFT code (12 atoms): 170 s on 16 vCPUs (AMD EPYC).", "LAK Fermi sheets at 0 K, with their orbits in a magnetic field, in our DFT code (12 atoms): 120 s on 16 vCPUs (Intel Xeon).", "HSE06 Fermi sheets at 295 K, with their orbits in a magnetic field, in our DFT code (12 atoms): 987 s on 16 vCPUs (AMD EPYC).", "HSE06 Fermi sheets at 0 K, with their orbits in a magnetic field, in our DFT code (12 atoms): 705 s on 16 vCPUs (Intel Xeon).", "r²SCAN with spin–orbit coupling Fermi sheets at 295 K, with their orbits in a magnetic field, in our DFT code, in which at least one calculation stopped for want of memory: 272 s on 16 vCPUs (AMD EPYC).", "r²SCAN with spin–orbit coupling Fermi sheets at 295 K, with their orbits in a magnetic field, in our DFT code (12 atoms): 1,810 s on 16 vCPUs (Intel Xeon).", "r²SCAN with spin–orbit coupling Fermi sheets at 0 K, with their orbits in a magnetic field, in our DFT code, in which at least one calculation stopped for want of memory: 907 s on 16 vCPUs (Intel Xeon).", "r²SCAN with spin–orbit coupling Fermi sheets at 0 K, with their orbits in a magnetic field, in our DFT code (12 atoms): 239 s on 32 vCPUs (AMD EPYC)."]}